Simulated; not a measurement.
{"formula": "YbBiCl6", "space_group": "C2", "property": "effective masses", "method": {"name": "r²SCAN+rVV10 without spin–orbit coupling or phonons, as the bare bands' conductivity masses, averaged over each edge's carriers at 300 K", "program": "The DFT code and BoltzTraP2 26.3.1"}, "notes": ["The layers lie in the ab plane.", "A carrier's mass is the harmonic mean over directions.", "The distance to the next band is the least at one k-point, among the states within 0.1 eV of the edge.", "The masses are averaged over magnetic domains.", "Spin–orbit coupling on its heavy atoms can change the masses markedly.", "The moments are held in their order, which a real crystal may have lost at 300 K. Another order, even of nearly the same energy, can halve or double a heavy mass.", "Values are capped at 50 mₑ. A heavier mass is only rough, and the interpolation's noise can make it far too light.", "The remaining notes are on the crystal's structure and ground state.", "r²SCAN binds trivalent Yb too weakly, by about 0.6 eV for each Yb atom beyond its usual error, and divalent YbCl₂ by 0.4, in our tests against measurement. It also puts Yb's filled 4f levels too high, which narrows the gap of a compound of divalent Yb or closes it.", "Beside the open 4f shell of trivalent Ce, Eu or Yb, the gap in r²SCAN+rVV10 usually opens at the 4f levels, and was 4 to 8 times too narrow in our tests on five oxides.", "r²SCAN+rVV10 can choose the wrong magnetic order, or give one to a crystal that really has none."], "caution": "Some of these results are doubtful; see the notes after them.", "structure": {"cell": {"a": 6.807, "b": 11.877, "c": 6.325, "beta": 111.14}, "sites": [["Yb", "2a", 0, 0, 0], ["Bi", "2a", 0, 0.6685, 0], ["Cl", "4c", 0.226, 0.8402, 0.2565], ["Cl", "4c", 0.2336, 0.007, 0.7524], ["Cl", "4c", 0.2529, 0.656, 0.7522]], "relaxed_in": "r²SCAN+rVV10", "starting_structure": "a guess, made by putting other elements into another crystal's structure, and relaxing or resizing it with learned potentials"}, "values": {"electron_mass_mₑ": "over 50", "electron_masses_by_direction_mₑ": {"at 4° from [101]": 39, "along b": "over 50", "at 9° from [10−1]": "over 50"}, "electron_mass_within_layers_mₑ": "over 50", "electron_density_of_states_mass_mₑ": 19, "effective_density_of_conduction_states_at_300_K_per_cm3": 2.1e+21, "distance_to_the_next_conduction_band_of_its_spin_eV": 4.09, "hole_mass_mₑ": 4.4, "hole_masses_by_direction_mₑ": {"at 10° from a": 3.5, "at 10° from the normal to the ab plane": 4.3, "along b": 6.2}, "hole_mass_within_layers_mₑ": 4.5, "hole_density_of_states_mass_mₑ": 7.5, "effective_density_of_valence_states_at_300_K_per_cm3": 5.2e+20, "distance_to_the_next_valence_band_of_its_spin_eV": 0.02}, "ground_state": {"method": "r²SCAN+rVV10", "program": "dft", "energy_above_hull_meV_per_atom": 14, "magnetic_order": "antiferromagnetic"}, "notes_on_the_results": {"notes": ["Electrons: 38.7 mₑ at 4° from [101], 360 along b and 400 at 9° from [10−1], with a harmonic mean of 96. Within the layers the mass runs from 78 mₑ along a to 360 along b, with a harmonic mean of 130. Their density-of-states mass, with all bands and valleys, is 19.2 mₑ. At the edge's own wavevector, the next band of its spin lies 4.24 eV higher. Among the states within 0.1 eV of the edge, that vertical distance falls to about 4.09 eV.", "The gap of these bands, 0.33 eV, is well under HSE06's, 2.87, so their edges may be other states than the real ones, or have other shapes.", "The magnetic cell is twice as large as the crystal's primitive cell. That folds the bands, so the next band can be the same one, brought from another wavevector."], "on_the_method": {"known_error": "We have no test on magnets or on bands as narrow as its electrons' and holes', whose masses depend strongly on the functional, and whose real carriers often hop as small polarons."}}, "run_times": {"this_property": ["r²SCAN+rVV10 single point with band energies, 6 runs (16 atoms, 96 k-points, spin-polarised): from 27 s (bands at 1 k-point) to 3.4 min (bands at 320 k-points) on 16 vCPUs, summing to 11 min.", "BoltzTraP2, band interpolation and Boltzmann transport (16 atoms, 8 bands, 468 irreducible k-points): 9 s on 4 vCPUs (AMD EPYC).", "Together these used 3.0 vCPU-hours."]}}